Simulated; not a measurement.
{"formula": "Ag2InS3", "space_group": "Fdd2", "property": "plasma frequency and Fermi velocity", "method": {"name": "r²SCAN", "program": "The DFT code and BoltzTraP2 26.3.1", "known_error": "In our tests on 28 metals, its plasma frequencies missed the measured ones by 13% in the median and were mostly too high, most of all in the magnets Fe and FeSn, at 1.7 and 2.6 times the measured."}, "notes": ["BoltzTraP2 interpolated the bands from 1263 irreducible k-points. The sums over the Fermi surface are at 300 K, without spin–orbit coupling. The plasma frequency is Drude's, unscreened. All electrons are taken to have one mean free path λ, which isn't calculated. Correlations that make electrons heavier are left out."], "values": {"plasma_frequency_eV": 1.95, "rms_fermi_velocity_1e5_m_per_s": 2.69, "resistivity_times_mean_free_path_1e-16_ohm_m2": 37.0, "lowest_plasma_frequency_eV": 1.68, "highest_plasma_frequency_eV": 2.09, "resistivity_times_mean_free_path_along_best_axis_1e-16_ohm_m2": 31.3, "resistivity_times_mean_free_path_along_worst_axis_1e-16_ohm_m2": 46.6}, "structure": {"cell": {"a": 8.153, "b": 24.528, "c": 11.48}, "sites": [["Ag", "8a", 0, 0, 0], ["Ag", "8a", 0, 0, 0.4954], ["Ag", "16b", 0.0051, 0.1667, 0.4912], ["In", "16b", 0.0096, 0.3326, 0.4953], ["S", "16b", 0.0023, 0.2494, 0.8717], ["S", "16b", 0.0051, 0.4172, 0.8718], ["S", "16b", 0.0073, 0.4153, 0.3683]], "relaxed_in": "r²SCAN", "starting_structure": "a calculated one from the Alexandria database"}, "ground_state": {"method": "r²SCAN", "program": "dft", "energy_above_hull_meV_per_atom": 76, "magnetic_order": "none"}, "notes_on_the_results": {"notes": ["The plasma frequency is 2.09 eV along a, 2.05 along c and 1.68 along b, with a root mean square of 1.95. On their own k-mesh, these sums have 0.48 states per eV and atom at the Fermi level.", "The resistivity times λ is 31.3 × 10⁻¹⁶ Ω m² along c, 36.1 along a and 46.6 along b, with a harmonic mean of 37.0."]}, "run_times": {"this_property": ["r²SCAN single point with band energies, 11 runs (24 atoms, 96 k-points): from 26 s (bands at 30 k-points) to 3.2 min (bands at 188 k-points) on 16 vCPUs, summing to 23 min.", "BoltzTraP2, band interpolation and Boltzmann transport, 5 runs (24 atoms, 8 bands): from 2 s (30 irreducible k-points) to 8 s (1,263 irreducible k-points) on 4 vCPUs (Intel Xeon), summing to 18 s.", "Together these used 6.1 vCPU-hours."]}}